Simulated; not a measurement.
{"formula": "ZnCr2S4", "space_group": "Fd-3m", "property": "the elastic constants, and the bulk, shear and Young's moduli", "method": {"name": "small strains, starting from the crystal as relaxed in SCAN", "program": "VASP 6.6.1", "run_in": "SCAN", "as_run": ["VASP strained the relaxed crystal, in SCAN."], "in_general": "The cell is strained slightly along each independent direction, its atoms are relaxed, and the elastic constants are read from the stresses, in the ground state's own method and magnetic order. The moduli are Hill's means for a dense polycrystal at 0 K. They say how a perfect crystal gives at first, and nothing of when it yields or breaks. Our DFT code, VASP or ABINIT gives the forces and stresses, and our own scripts fit the constants to them. Outside our DFT code they also relax the atoms, and they correct VASP's stress for its cutoff."}, "notes": ["VASP strained the relaxed crystal, in SCAN."], "structure": {"origin_choice": 2, "cell": {"a": 9.98}, "sites": [["Zn", "8a", 0.125, 0.125, 0.125], ["Cr", "16d", 0.5, 0.5, 0.5], ["S", "32e", 0.2594, 0.2594, 0.2594]], "relaxed_in": "SCAN", "starting_structure": "a measured one from the Crystallography Open Database"}, "values": {"bulk_modulus_in_GPa": 99, "shear_modulus_in_GPa": 48, "Young's_modulus_in_GPa": 124}, "notes_on_the_results": {"notes": ["Elastic constants in GPa (atoms relaxed under strains of about 1%): C₁₁ = 148, C₁₂ = 74.1, C₄₄ = 57.4.", "A polycrystal, by Hill's mean: bulk modulus 98.6 GPa, shear modulus 48.0 GPa, Young's modulus 124 GPa, Poisson's ratio 0.29."]}, "run_times": {"this_calculation": ["The learned potential PET-OMat, finite-difference Hessian to precondition DFT's relaxation, 3 runs (14 atoms): 11 to 12 s each on 4 vCPUs (AMD EPYC), summing to 34 s.", "VASP, SCAN relaxation in a fixed cell for the elastic constants, 2 runs (14 atoms, 6×6×6 k-mesh, spin-polarised): 31 min (5 steps) and 32 min (4 steps) on 32 vCPUs (AMD EPYC).", "VASP, SCAN relaxation in a fixed cell for the elastic constants (14 atoms, 6×6×6 k-mesh, spin-polarised, 2 steps): 12 min on 16 vCPUs (Intel Xeon).", "Together these used 37 vCPU-hours."]}}